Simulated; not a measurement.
{"formula": "La6Ge3S14", "space_group": "P3", "property": "spin–orbit splittings at the band edges", "method": {"name": "r²SCAN with spin–orbit coupling", "program": "dft", "known_error": "In our tests on 11 semiconductors with no atom heavier than tellurium, r²SCAN's split-off energies were typically 5% under the measured ones (in Carrier and Wei, arXiv:cond-mat/0403409), while its gaps are usually too narrow, and its spin splittings have had only one test against measurement (Sakano et al., arXiv:1205.3005)."}, "notes": ["The bands, and so the gap, were made self-consistent with spin–orbit coupling, with no atom moved.", "Coordinates of k are in the reciprocal axes of the conventional cell.", "The remaining notes are on the crystal's structure and ground state.", "The gap in r²SCAN is typically 20 to 30% too narrow, by our tests."], "structure": {"cell": {"a": 10.438, "c": 5.851}, "sites": [["La", "3d", 0.0226, 0.4564, 0], ["La", "3d", 0.3071, 0.2085, 0.5097], ["Ge", "1a", 0, 0, 0.0945], ["Ge", "1b", "1/3", "2/3", 0.5842], ["Ge", "1c", "2/3", "1/3", 0.2505], ["S", "1a", 0, 0, 0.7214], ["S", "1b", "1/3", "2/3", 0.212], ["S", "3d", 0.0772, 0.2235, 0.2429], ["S", "3d", 0.1879, 0.7442, 0.7357], ["S", "3d", 0.4109, 0.2463, 0.996], ["S", "3d", 0.5046, 0.0837, 0.4834]], "relaxed_in": "r²SCAN", "starting_structure": "a calculated one from the Alexandria database"}, "values": {"r²SCAN_gap_without_the_coupling_eV": 1.5, "r²SCAN_gap_with_the_coupling_eV": 1.49, "valence_top_at": "near k = (0.33, 0.33, 0.46)", "conduction_bottom_at": "near k = (0.67, −0.33, 0.02)", "valence_spin_splitting_meV": 8, "conduction_spin_splitting_meV": 1}, "ground_state": {"method": "r²SCAN", "program": "dft", "energy_above_hull_meV_per_atom": 4, "magnetic_order": "none"}, "notes_on_the_results": {"notes": ["Without the coupling, neither edge is a threefold level that lies clear of the other bands, so no split-off energy is given.", "Spins at the valence edge: the band's two branches lie 8.4 meV apart. The edge is a valley away from the k-points at which time reversal makes them meet, so it has no linear coefficient.", "Spins at the conduction edge: the band's two branches lie within 1 meV of each other. The edge is a valley away from the k-points at which time reversal makes them meet, so it has no linear coefficient."]}, "run_times": {"this_property": ["r²SCAN+SOC single point with band energies (23 atoms, 24 k-points, with a search for the band edges over many further k-points): 2.5 min on 16 vCPUs (AMD EPYC)."]}}